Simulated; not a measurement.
{"series": "XPS lines: the passivants of one O vacancy (at O135, a vacancy of O) in a stack of amorphous Al₂O₃ on amorphous InGaZnO₄, by the passivant", "what_changes": "the passivant. The atom with the hole differs too, as each member says", "about": "These values are gathered from the members' own records, and the series may have further members that aren't given here. A pair of members is compared in the methods that have both. The methods disagree on it if two put it in opposite orders, each by more than any stated margin, and it's otherwise too close to tell if one is within that margin. Signs are counted likewise. A percentage is null where the mean size is within the margin. Agreement between methods doesn't show that they're right.", "quantities": [{"quantity": "the change that the defect makes in an atom's Al 2p binding energy, in eV, with the defect in charge +2", "methods_and_checks": ["XPS binding energies by ΔSCF in VASP 6.6.1, with plane waves to 420 eV and PAW potentials, in the screened hybrid HSE06, the meta-GGA r²SCAN and the GGA PBEsol, each self-consistent. A binding energy is the total energy with one core electron taken from one atom, less the ground state's, with the atoms held. The valence electrons relax about the hole. The hole is spherical and has no spin, and the other core electrons are frozen, so there are no multiplets, spin–orbit splittings, satellites or widths. The structures were relaxed beforehand in our DFT code's HSE06. The runs have the one k-point (¼, ¼, ¼). The electron leaves the cell, and the hole's periodic images are removed by this study's own solution of Komsa and Pasquarello's model, with the layers' calculated optical permittivities. That leaves a lone hole at its nearest interface, with the thick layer on each side going on for ever, and with any layer of under 8.5 Å between them as it is. No layer has free carriers. The defect has the lowest form that a search found near its site, from starts that were built by rule or proposed by learned potentials. It's named as it was built, and its bonds show what it became. Only a few of the added and near atoms have a hole. Most near ones were picked for a bond to an added atom or for the largest change of their potential in our DFT code, so they aren't typical. Each charge has the spin that a search for lower electronic states found in our DFT code, and keeps it with the hole. Of the charges that stayed at the defect, those given are up to three that HSE06 has lowest as the Fermi level crosses the upper half of the gap of amorphous InGaZnO₄, with the one at its top, and the neutral one of a bare O vacancy. None under −4 was tried, and those over +4 only for some impurities and added protons. The defect's own images are removed by that model too, with static permittivities, and its cell is lined up with the clean stack at the far atoms. Each binding energy is calculated as a difference from the same line in a gas, and put on an absolute scale by the measured Al 2p at 79.33 eV in Al(C₅H₇O₂)₃ (as given in Schaaf, Lawrence Berkeley Laboratory preprint LBL-4176, 1975, on an old scale that is probably about 0.2 eV low). A shift uses no measured value. The valence edge of amorphous InGaZnO₄ is its bulk's, at the layer's middle in the clean stack, in each functional's own bands, and a crystal's includes spin–orbit coupling. Its distance from this cell's last filled level is our DFT code's, with r²SCAN's for PBEsol. A measurement from the Fermi level is higher by that level's height over the edge. Against measurements, this study's HSE06 values (r²SCAN's at metals) were off on average by 0.32 eV (28.4%) in 55 shifts of atoms at interfaces or defects (with the right sign in 50 of the 51 of 0.3 eV or more), 0.33 eV (12.1%) in 16 shifts between layers (with the right sign in 16 of the 16 of 0.3 eV or more) and 0.42 eV (42% of a typical shift of 1 eV) in 38 lines counted from another element's or from a metal's Fermi level. Our marks are 25% with nine right signs in ten for each of the first two groups, and 0.5 eV for the third. By those, the first misses. Without GeO₂'s values, whose miss led us to change Ge's PAW file, the first group was 0.29 eV (26.6%) off, and the first misses. 49 more measured values have no calculated one. A measured peak's assignment to a bonding is itself often inferred, and some were measured on another shell, as Ga's and Ge's 3d. As a test of the frozen core, HSE06's shifts between gas molecules were set against all-electron ΔSCF in PySCF: Al 2p was, on average over 2 shifts, 0.15 eV (12%) off. Each value is one atom's, in one small model, and atoms of one bonding differ by a few tenths of an eV in a glass. The core is frozen but for the hole."], "members": [{"member": "a vacancy of O, with H and F (built at O135), 0.6 Å into the amorphous InGaZnO₄ from interface 2: Al181, bonded to the added F, with bonds to four O and one F", "note": "With the defect in charge +2, 13 bonds beyond the defect's own atoms have formed or broken, so the changes include a rearrangement of the stack."}, {"member": "a vacancy of O, with NH (built at O135), 1.4 Å into the amorphous InGaZnO₄ from interface 2: Al181, bonded to the added N, with bonds to three O and one N", "note": "With the defect in charge +2, the group has come apart, as H272 has left it; 10 bonds beyond the defect's own atoms have formed or broken, so the changes include a rearrangement of the stack. ", "PBEsol": 0.8}]}, {"quantity": "the change that the defect makes in an atom's O 1s binding energy, in eV, with the defect in charge +2", "methods_and_checks": ["XPS binding energies by ΔSCF in VASP 6.6.1, with plane waves to 420 eV and PAW potentials, in the screened hybrid HSE06, the meta-GGA r²SCAN and the GGA PBEsol, each self-consistent. A binding energy is the total energy with one core electron taken from one atom, less the ground state's, with the atoms held. The valence electrons relax about the hole. The hole is spherical and has no spin, and the other core electrons are frozen, so there are no multiplets, spin–orbit splittings, satellites or widths. The structures were relaxed beforehand in our DFT code's HSE06. The runs have the one k-point (¼, ¼, ¼). The electron leaves the cell, and the hole's periodic images are removed by this study's own solution of Komsa and Pasquarello's model, with the layers' calculated optical permittivities. That leaves a lone hole at its nearest interface, with the thick layer on each side going on for ever, and with any layer of under 8.5 Å between them as it is. No layer has free carriers. The defect has the lowest form that a search found near its site, from starts that were built by rule or proposed by learned potentials. It's named as it was built, and its bonds show what it became. Only a few of the added and near atoms have a hole. Most near ones were picked for a bond to an added atom or for the largest change of their potential in our DFT code, so they aren't typical. Each charge has the spin that a search for lower electronic states found in our DFT code, and keeps it with the hole. Of the charges that stayed at the defect, those given are up to three that HSE06 has lowest as the Fermi level crosses the upper half of the gap of amorphous InGaZnO₄, with the one at its top, and the neutral one of a bare O vacancy. None under −4 was tried, and those over +4 only for some impurities and added protons. The defect's own images are removed by that model too, with static permittivities, and its cell is lined up with the clean stack at the far atoms. Each binding energy is calculated as a difference from the same line in a gas, and put on an absolute scale by the measured O 1s at 539.9 eV in H₂O (as given in Huang, J. Chem. Theory Comput., 20, 7990, 2024). A shift uses no measured value. The valence edge of amorphous InGaZnO₄ is its bulk's, at the layer's middle in the clean stack, in each functional's own bands, and a crystal's includes spin–orbit coupling. Its distance from this cell's last filled level is our DFT code's, with r²SCAN's for PBEsol. A measurement from the Fermi level is higher by that level's height over the edge. Against measurements, this study's HSE06 values (r²SCAN's at metals) were off on average by 0.32 eV (28.4%) in 55 shifts of atoms at interfaces or defects (with the right sign in 50 of the 51 of 0.3 eV or more), 0.33 eV (12.1%) in 16 shifts between layers (with the right sign in 16 of the 16 of 0.3 eV or more) and 0.42 eV (42% of a typical shift of 1 eV) in 38 lines counted from another element's or from a metal's Fermi level. Our marks are 25% with nine right signs in ten for each of the first two groups, and 0.5 eV for the third. By those, the first misses. Without GeO₂'s values, whose miss led us to change Ge's PAW file, the first group was 0.29 eV (26.6%) off, and the first misses. 49 more measured values have no calculated one. A measured peak's assignment to a bonding is itself often inferred, and some were measured on another shell, as Ga's and Ge's 3d. Of the shifts in the first two groups, O's 12 were 0.50 eV (32.1%) off. As a test of the frozen core, HSE06's shifts between gas molecules were set against all-electron ΔSCF in PySCF: O 1s was, on average over 15 shifts, 0.02 eV (1%) off. Each value is one atom's, in one small model, and atoms of one bonding differ by a few tenths of an eV in a glass. The core is frozen but for the hole."], "members": [{"member": "a vacancy of O, with H and F (built at O135), 0.6 Å into the amorphous InGaZnO₄ from interface 2: O93, bonded to the added H, with bonds to one Ga, one H, one In and one Zn", "note": "With the defect in charge +2, 13 bonds beyond the defect's own atoms have formed or broken, so the changes include a rearrangement of the stack."}, {"member": "a vacancy of O, with NH (built at O135), 1.4 Å into the amorphous InGaZnO₄ from interface 2: O256, bonded to the added H, with bonds to two In, one H and one Zn", "note": "With the defect in charge +2, the group has come apart, as H272 has left it; 10 bonds beyond the defect's own atoms have formed or broken, so the changes include a rearrangement of the stack. "}]}]}